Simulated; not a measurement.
{"formula": "MoMnRuAl", "space_group": "F-43m", "property": "plasma frequency and Fermi velocity", "method": {"name": "r²SCAN", "program": "The DFT code and BoltzTraP2 26.3.1", "known_error": "In our tests on 28 metals, its plasma frequencies missed the measured ones by 13% in the median and were mostly too high, most of all in the magnets Fe and FeSn, at 1.7 and 2.6 times the measured."}, "notes": ["BoltzTraP2 interpolated the bands from 1088 irreducible k-points. The sums over the Fermi surface are at 300 K, without spin–orbit coupling. The plasma frequency is Drude's, unscreened. All electrons are taken to have one mean free path λ, which isn't calculated. Correlations that make electrons heavier are left out.", "These are the figures of the magnetic order that is given, and can change much with that order.", "The remaining notes are on the crystal's structure and ground state.", "r²SCAN can give a metal moments that are too large, or that the real one lacks, and can choose the wrong order."], "values": {"plasma_frequency_eV": 2.82, "rms_fermi_velocity_1e5_m_per_s": 2.78, "resistivity_times_mean_free_path_1e-16_ohm_m2": 19.5}, "structure": {"cell": {"a": 6.089}, "sites": [["Mo", "4a", 0, 0, 0], ["Mn", "4c", 0.25, 0.25, 0.25], ["Ru", "4d", 0.75, 0.75, 0.75], ["Al", "4b", 0.5, 0.5, 0.5]], "relaxed_in": "r²SCAN", "starting_structure": "a calculated one from the Open Quantum Materials Database"}, "ground_state": {"method": "r²SCAN", "program": "dft", "energy_above_hull_meV_per_atom": 165, "magnetic_order": "antiferromagnetic"}, "notes_on_the_results": {"notes": ["On their own k-mesh, these sums have 0.56 states per eV and atom at the Fermi level."]}, "run_times": {"this_property": ["r²SCAN single point with band energies, 8 runs (8 atoms, 768 k-points, spin-polarised): from 17 s (bands at 544 k-points) to 47 s (bands at 320 k-points) on 16 vCPUs, summing to 3.9 min.", "BoltzTraP2, band interpolation and Boltzmann transport, 4 runs (8 atoms, 12 bands): from 5 s (75 irreducible k-points) to 14 s (1,088 irreducible k-points) on 4 vCPUs (AMD EPYC), summing to 30 s.", "Together these used 64 vCPU-minutes."]}}